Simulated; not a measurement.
{"formula": "Y6Sb2Te3S", "space_group": "C2/m", "property": "Bader charges", "method": {"name": "r²SCAN+rVV10, with Bader's analysis of the density", "program": "our DFT code", "known_error": "In our tests on over 100 crystals, our DFT code's and VASP's mean charges of an element differed by 0.01 e in the median, and by about 0.3 e at most, in perchlorates, where our DFT code's match a calculation with all the electrons."}, "notes": ["Sites are numbered by element in the order of the structure's list, and are given only where an element's atoms differ by 0.05 e or more.", "A Bader charge is not an oxidation state: in a salt it's usually smaller, and in an alloy it also counts how the atoms share the space.", "Our own script averages the atoms' charges, and gives any maximum of the density on a bond between two like atoms of a non-metal or metalloid to those atoms.", "Electrons between the atoms, as in an electride, count as an atom's unless the density has a maximum there.", "The values leave out spin–orbit coupling."], "structure": {"cell": {"a": 18.797, "b": 4.261, "c": 8.612, "beta": 103.99}, "sites": [["Y", "4i", 0.149, 0, 0.5786], ["Y", "4i", 0.167, 0, 0.0764], ["Y", "4i", 0.4998, 0, 0.2859], ["Sb", "4i", 0.334, 0, 0.1693], ["Te", "2a", 0, 0, 0], ["Te", "4i", 0.3292, 0, 0.6633], ["S", "2c", 0, 0, 0.5]], "relaxed_in": "r²SCAN+rVV10", "starting_structure": "a calculated one from the Alexandria database"}, "values": {"mean_charges_e": {"Y": 1.67, "Sb": -1.87, "Te": -1.47, "S": -1.88}, "charges_of_unlike_sites_e": {"Y1": 1.66, "Y2": 1.72, "Y3": 1.64}, "mean_basin_volumes_Å3": {"Y": 16.9, "Sb": 40.5, "Te": 40.9, "S": 29.4}}, "ground_state": {"method": "r²SCAN+rVV10", "program": "our DFT code", "energy_above_hull_meV_per_atom": 34, "magnetic_order": "none"}, "run_times": {"this_property": ["Our DFT code, r²SCAN+rVV10 single point with Bader charges (12 atoms, 288 k-points): 20 s on 16 vCPUs (AMD EPYC)."]}}